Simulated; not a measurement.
{"property": "binding energies and charge levels of a defect pair", "host": "zinc-blende CdTe", "formula": "CdTe", "space_group": "F-43m", "defect": "Ag on a site of Cd next to an interstitial H", "symbol": "Ag_Cd–H_i", "method": "The defects' values and the gaps are calculated by DFT, and not measured. The main ones are the hybrid HSE06's, with r²SCAN's beside them where those were obtained. The program is the DFT code (and for some runs version 0.2.0), a plane-wave PAW code, at 420 eV, with one mean-value k-point in each supercell. In every functional the cell is held at r²SCAN's lattice, and the host's sites and the distances between them are r²SCAN's. At each charge r²SCAN relaxed many starts in the small cell (sites, bonds made or broken, spins and random moves), and the best of those in the main cell. HSE06 then relaxed the best few at the charges that might be stable, with further starts where a carrier might settle on one atom. Charged cells have Kumagai and Oba's correction (Phys. Rev. B 89, 195205), by our own code, with the static permittivity. Band edges are the perfect crystal's in the same functional, a hybrid's from a coarse mesh plus r²SCAN's change to a fine one, and they aren't shifted to the measured gap. As a check of the size, r²SCAN's lowest structures were relaxed again in the large cell. There is no spin–orbit coupling, dispersion term or vibrational energy. Each run's spin is collinear and fixed. Open shells with no net spin were tried only on dangling bonds in a covalent crystal, or where some moments had turned over by themselves. Holes on separate anions were mostly tried only with parallel spins, so their net spin is undecided.", "known_error": "Against 60 measured levels of pairs, most of them in Si and none a deep one in an oxide, this method's HSE06 missed by 0.09 eV on average and by at most 0.42, so close levels or spins may be in the wrong order, and 14 of the 60 came out metastable or at or beyond a band's edge. Against 18 measured binding energies HSE06 missed by 0.21 eV on average and by at most 0.74, nearly always binding too strongly. Other functionals' values weren't checked against measurements. Levels in wide-gap oxides and nitrides are probably less sure, since they move with the share of exact exchange. The large cell moved about 95% of r²SCAN's levels and bindings by 0.09 eV or less, though it tends to move a layered host's further. Searching 61 defects again, with three times the random moves, found a lower state in HSE06 for 5 of them, by 0.2 to 0.5 eV, and at 7 of 183 stable charges.", "definitions": "The two parts are nearest neighbours of their kinds of site, and an interstitial lies beside its partner or on an atom beside it. A binding energy is the separate parts' energy less the pair's, so it's positive where they attract. At a fixed charge the parts share it in the cheapest way that their counted states allow, which may leave a hole (h⁺) or an electron (e⁻) to the crystal. At a given Fermi level each has its own stable charge, and electrons come and go at that level. A neutral defect is the lowest of its neutral state and its charged ones with their carriers given to the crystal, at the band's edge or self-trapped. Each charge has the lowest sites, shape and spin that were found for it, so a level may join states on unlike sites. Levels are thermodynamic. Stable charges, structures and unlabelled values are HSE06's. A level at or just beyond an edge is of a localised state, and may lie inside the real gap, above all where HSE06's is too narrow. Another functional's values are for the same charges, from its own valence band, and may lie outside its own gap. They're left out where no such state was obtained in it, or its lowest isn't counted. A state isn't counted if a carrier has over 30% of its weight spread on the far half of the atoms, so shallow, hydrogen-like levels are missing, and such a donor or acceptor shows as charged across the gap. Nor is one in which the host breaks down at an extreme charge, by joining its anions with more holes than the parts bring or by further atoms leaving their sites, though most that have a milder charge's shape do count, as do most pairs with v_O at +2. Such states weren't searched in full. A state's energy is its cell's less the perfect cell's, with its electrons exchanged at the valence band's top and no reservoir for its atoms. Its nearest atoms are in Å from its middle. An atom's moment is the spin in its share of the cell, which can be a neighbour's dangling bond's. A small v is a vacancy.", "notes_with_values_in_HSE06_unless_they_name_another_method": ["Some of these results are doubtful; see the notes after them."], "band_gap_eV": {"HSE06": 1.51, "r2SCAN": 1.17}, "binding_energies": {"at_fixed_charge": [{"reaction": "Ag_Cd(-1) + H_i(+1) → Ag_Cd–H_i(0)", "binding_eV": {"HSE06": 0.69, "r2SCAN": 0.71, "r2SCAN_in_the_large_cell": 0.71}}], "by_fermi_level_in_HSE06": [{"fermi_level": "the valence band's top", "reaction": "Ag_Cd(0) + H_i(+1) + e⁻ → Ag_Cd–H_i(0)", "binding_eV": {"HSE06": 0.54}}, {"fermi_level": "mid-gap", "reaction": "Ag_Cd(-1) + H_i(+1) → Ag_Cd–H_i(0)", "binding_eV": {"HSE06": 0.69}}, {"fermi_level": "the conduction band's bottom", "reaction": "Ag_Cd(-1) + H_i(-1) → Ag_Cd–H_i(0) + 2 e⁻", "binding_eV": {"HSE06": 0.35}}], "between_neutral_defects_in_HSE06": {"binding_eV": {"HSE06": 2.05}, "with_their_carriers_in_the_crystal": ["H_i(+1)"]}}, "stable_charges_in_HSE06": [0], "charge_transition_levels": [], "parts_alone": {"Ag_Cd": {"stable_charges_in_HSE06": [0, -1], "charge_transition_levels": [{"transition": "(0/-1)", "above_valence_band_eV": {"HSE06": 0.16}, "below_conduction_band_in_HSE06_eV": 1.35}]}, "H_i": {"stable_charges_in_HSE06": [1, -1], "charge_transition_levels": [{"transition": "(+1/-1)", "above_valence_band_eV": {"HSE06": 1.34, "r2SCAN": 1.01, "r2SCAN_in_the_large_cell": 1.01}, "below_conduction_band_in_HSE06_eV": 0.17}], "levels_of_metastable_charges_between": [{"transition": "(0/-1)", "above_valence_band_eV": {"HSE06": 0.88, "r2SCAN": 0.56, "r2SCAN_in_the_large_cell": 0.56}, "below_conduction_band_in_HSE06_eV": 0.63}]}}, "states": [{"method": "HSE06", "charge": 1, "stable_for_fermi_levels_eV": null, "net_spin_μB": 1, "structure": "One Ag lies on a 4-fold site of Cd, with 4 Te at 2.79 to 2.81 Å. One H lies between the sites, with 1 Te at 1.66 Å. Those two atoms are 3.63 Å apart. Of the host's other atoms, these have drawn apart: Cd–Te from 2.84 to 3.94 Å. Its largest moments, in μB, are 0.18 on Te.", "energy_eV": {"HSE06": 650.501}, "of_which_Kumagai_Oba_correction_eV": 0.06}, {"method": "HSE06", "charge": 0, "stable_for_fermi_levels_eV": [0.0, 1.51], "net_spin_μB": 0, "structure": "One Ag lies 0.61 Å from a 4-fold site of Cd, with 1 H at 2.13 Å and 3 Te at 2.73 Å. One H lies between the sites, with 1 Te at 1.69 Å. Those two atoms are 2.13 Å apart.", "energy_eV": {"HSE06": 649.861}, "of_which_Kumagai_Oba_correction_eV": 0, "nearest_atoms": ["Ag 0.62 0.61 -0.62", "H -0.62 -0.61 0.62", "Te -1.59 -1.59 1.59", "Te -1.41 1.91 -1.91", "Te 1.91 1.91 1.41", "Te 1.91 -1.41 -1.91", "Cd -3.11 -3.11 -0.37", "Cd -3.12 0.37 3.11", "Cd 0.37 -3.11 3.11"], "next_state_found": {"method": "HSE06", "higher_by_eV": {"HSE06": 0.22}, "net_spin_μB": 0, "structure": "One H lies between the sites, with 1 Te at 1.66 Å. One Ag lies 0.62 Å from a 4-fold site of Cd, with 3 Te at 2.72 Å. Those two atoms are 5.48 Å apart."}}], "search": {"charges_tried": [-2, -1, 0, 1, 2], "r2SCAN_relaxations_in_the_small_cell": 252, "r2SCAN_relaxations_in_the_main_cell": 24, "HSE06_relaxations": 6}, "host_crystal": {"lattice": "relaxed in r²SCAN", "primitive_cell_Å": ["3.2787 -3.2787 0.0000", "-3.2787 0.0000 -3.2787", "3.2787 3.2787 0.0000"], "atoms_Å": ["Cd 0.0000 0.0000 0.0000", "Te 1.6394 -1.6394 -1.6393"], "static_permittivity_in_r2SCAN_xx_yy_zz": [10.7, 10.7, 10.7], "supercells": {"small": {"atoms": 64, "nearest_image_Å": 13.1}, "main": {"atoms": 216, "nearest_image_Å": 19.7, "matrix": [[-3, -6, -3], [-3, 0, 3], [-3, 0, -3]], "k_point": [0.23, -0.23, -0.25]}, "large": {"atoms": 304, "nearest_image_Å": 24.1}}}, "notes_on_the_results": {"notes_with_values_in_HSE06_unless_they_name_another_method": ["For Ag_Cd–H_i(+1), 2 of 3 relaxations in HSE06 gave no result, so a lower state may be missing."]}, "run_times": ["search of many r²SCAN relaxations, four at a time, in the small cell, 9 runs (64 to 65 atoms): 2,228 to 6,036 s each on 16 vCPUs (AMD EPYC).", "r²SCAN relaxation, in the main cell, 25 runs: 7 to 61 s each on one H100.", "HSE06 band edges, in the primitive cell (2 atoms): 16 s on 32 vCPUs (AMD EPYC).", "r²SCAN band edges, in the primitive cell, 2 runs (2 atoms): 8 to 29 s each on 32 vCPUs (AMD EPYC).", "HSE06 relaxation, in the main cell, 5 runs: 29 to 104 s each on one H100.", "HSE06 relaxation, in the main cell, which ended unfinished, 2 runs: 247 to 370 s each on 16 vCPUs (AMD EPYC).", "HSE06 run in the DFT code that was repeated with more memory, which ended unfinished, 2 runs: 1,327 to 2,558 s each on 60 vCPUs (AMD EPYC, Intel Xeon).", "r²SCAN relaxation, in the large cell, 2 runs: 12 to 17 s each on one H100."]}